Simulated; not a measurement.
{"formula": "Cs2MgGe3Se8", "space_group": "P2_12_12_1", "property": "relaxed structure and ground state", "method": {"name": "revPBE", "program": "dft", "in_general": "The crystal is relaxed with density functional theory in a plane-wave PAW code, using revPBE, a GGA functional, with spin. DFT starts from a learned potential's guess (PET-MAD or PET-OMat) where that lies near the starting structure, and from the starting structure too where the guess goes far. A few collinear magnetic orders are tried wherever a moment survives, and the relaxation keeps the starting symmetry unless such an order lowers it. All this is at 0 K, for perfectly ordered crystals, without zero-point energy, spin–orbit coupling, a Hubbard U or long-range dispersion forces."}, "structure": {"cell": {"a": 7.963, "b": 14.967, "c": 18.371}, "sites": [["Cs", "4a", 0.2095, 0.2191, 0.3418], ["Cs", "4a", 0.2432, 0.1265, 0.9361], ["Mg", "4a", 0.0149, -0.0077, 0.6424], ["Ge", "4a", 0.0213, 0.5316, 0.3532], ["Ge", "4a", 0.2268, 0.5408, 0.6864], ["Ge", "4a", 0.2411, 0.5431, 0.0252], ["Se", "4a", 0.0087, 0.4248, 0.4552], ["Se", "4a", -0.0042, 0.9362, 0.2559], ["Se", "4a", 0.0025, 0.1031, 0.7528], ["Se", "4a", 0.0137, 0.0921, 0.5238], ["Se", "4a", 0.2036, 0.3875, 0.6427], ["Se", "4a", 0.2264, 0.1189, 0.1443], ["Se", "4a", 0.2406, 0.3885, 0.0673], ["Se", "4a", 0.2364, 0.3786, 0.8545]], "relaxed_in": "revPBE", "starting_structure": "a measured one from the Crystallography Open Database", "before_relaxation": {"space_group": "P2_12_12_1", "cell": {"a": 7.663, "b": 12.724, "c": 17.772}, "sites": [["Cs", "4a", 0.2306, 0.1874, 0.3483], ["Cs", "4a", 0.2442, 0.1261, 0.9462], ["Mg", "4a", 0.0193, 0.001, 0.6524], ["Ge", "4a", 0.0168, 0.5255, 0.3467], ["Ge", "4a", 0.235, 0.5501, 0.6776], ["Ge", "4a", 0.2399, 0.56, 0.017], ["Se", "4a", 0, 0.4027, 0.4497], ["Se", "4a", 0.0038, 0.9127, 0.2622], ["Se", "4a", 0.0089, 0.1212, 0.7677], ["Se", "4a", 0.0154, 0.1207, 0.5353], ["Se", "4a", 0.221, 0.3694, 0.6402], ["Se", "4a", 0.2285, 0.1313, 0.1501], ["Se", "4a", 0.2341, 0.3796, 0.053], ["Se", "4a", 0.2365, 0.3719, 0.8435]]}}, "values": {"volume_Å3_per_atom": 39.1, "density_g_per_cm3": 3.46, "formation_energy_eV_per_atom": -0.725, "band_gap_eV": 1.65, "least_direct_gap_eV": 1.65, "magnetic_order": "none"}, "measured": ["The calculation began from the structure of COD 4001805 (Morris et al., Chemistry of Materials, 2013, doi:10.1021/cm401817r)."], "notes_on_the_results": {"notes": ["Relaxed Cs₂MgGe₃Se₈: space group P2_12_12_1, 56 atoms in the primitive cell, 39.10 Å³ per atom, 3.46 g/cm³", "Neighbours: Cs1 has 8 Se at 3.93 to 4.47 Å [2 more Se at 4.83 to 4.92 Å]. Cs2 has 8 Se at 3.83 to 4.14 Å [1 more Se at 4.60 Å]. Mg has 4 Se at 2.62 to 2.65 Å [MgSe₄ tetrahedron, angles 101 to 115°]. Ge1, Ge2 and Ge3 have 4 Se at 2.34 to 2.46 Å [GeSe₄ tetrahedron, angles 97 to 118°]. Se1, Se2, Se5 and Se7 have 2 Ge at 2.41 to 2.46 Å (83 to 104° apart) and 2 Cs at 3.97 to 4.34 Å. Se3 and Se6 have 1 Ge at 2.34 to 2.37 Å, 1 Mg at 2.62 to 2.65 Å and 2 Cs at 3.83 to 3.94 Å. Se4 has 1 Ge at 2.34 Å, 1 Mg at 2.64 Å and 3 Cs (1 at 4.13, 1 at 4.15 and 1 at 4.47 Å). Se8 has 1 Ge at 2.35 Å, 1 Mg at 2.63 Å and 1 Cs at 4.06 Å. The shortest Ge–Ge distance is 3.23 Å and Mg–Ge 3.76 Å.", "DFT ends in this structure from a learned potential's guess, which lay near the starting structure.", "Formation energy: −0.725 eV per atom, from bcc Cs (space group Im-3m), hcp Mg (space group P6_3/mmc), Ge (space group Fd-3m) and trigonal Se (space group P3_121).", "Magnetism: no moments survive from a start with parallel spins.", "Band gap (revPBE): 1.65 eV, direct, at a point near k = (0, 0.11, 0). Here k is in the reciprocal axes of the conventional cell."]}, "run_times": {"this_calculation": ["The learned potential PET-MAD, first guess at the structure, which DFT may not use (56 atoms): 18 s on 4 vCPUs (AMD EPYC).", "revPBE single point (56 atoms, 6 k-points, spin-polarised): 94 s on 16 vCPUs (AMD EPYC).", "revPBE relaxation, 3 runs (56 atoms): from 74 s (6 k-points, 6 steps) to 77 s (24 k-points, 2 steps) on 16 vCPUs (AMD EPYC), summing to 3.8 min.", "revPBE single point with band energies, 3 runs (56 atoms, 6 k-points): from 38 s (bands at 5 k-points) to 94 s (bands at 30 k-points) on 16 vCPUs (AMD EPYC), summing to 3.1 min.", "Together these used 2.3 vCPU-hours."]}}